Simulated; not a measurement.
{"formula": "LaMgIn2", "space_group": "P4/mmm", "property": "optical response and colour of a metal", "method": {"name": "r²SCAN", "program": "dft", "known_error": "In our tests on 21 metals, its reflectance near 633 nm missed the measured one by 4 percentage points in the median, but by 19 to 28 in copper, TiN and AuAl₂, and in an earlier test by 38 in VN."}, "notes": ["The spectrum is that of independent particles, without local fields or spin–orbit coupling. The free electrons' damping isn't calculated, but taken as 0.1 eV. The transitions between bands are smeared by 0.1 eV, and their lifetimes, which would smooth peaks and dips, are left out.", "A reflectance is a flat surface's at normal incidence, and the colour is that of its mirror reflection in daylight. They and ε are means over polarisations. The film is free-standing and has that mean ε, and the sunlight is AM1.5G. The sphere is far smaller than the wavelength, and a value for a range is a mean over photon energy.", "r²SCAN misplaces the f levels of La, so the transitions from or to them are unreliable.", "The lowest plasmon is taken as the first energy at which ε₁ rises through zero with an ε₂ under 2, or under 5 if that zero is sharp. The strongest peak of energy loss can lie far higher. Over 8 eV ε₁ often grazes zero, so the plasmon can be many eV wide, and another zero could have counted. Its energy hasn't been tested against measurement."], "structure": {"cell": {"a": 4.791, "c": 4.677}, "sites": [["La", "1a", 0, 0, 0], ["Mg", "1c", 0.5, 0.5, 0], ["In", "2e", 0, 0.5, 0.5]], "relaxed_in": "r²SCAN", "starting_structure": "a calculated one from the Alexandria database"}, "values": {"unscreened_plasma_energy_of_free_electrons_eV": 4.5, "least_unscreened_plasma_energy_over_polarisations_eV": 4.4, "polarisation_of_plasmon_and_onset": "none, as they are those of the mean ε", "lowest_plasmon_eV": 11.78, "interband_onset_eV": null, "reflectance_percent": {"450 nm": 64, "550 nm": 70, "633 nm": 70, "650 nm": 71}, "permittivity_at_633_nm": {"ε1": -15, "ε2": 22}, "interband_ε2": {"0.5 eV": 29, "0.75 eV": 25, "1 eV": 27, "1.25 eV": 44, "1.5 eV": 49, "2 eV": 21, "3 eV": 6.3, "5 eV": 7.8}, "plasmonic_quality_−ε1/ε2_at_633_nm": 0.69, "colour_CIELAB": {"L*": 87, "a*": -2, "b*": 5, "C*": 5}, "sunlight_absorbed_by_an_opaque_piece_percent": 35, "daylight_through_a_10_nm_film_percent": 24, "width_of_hyperbolic_range_eV": 0.0, "absorption_of_a_small_sphere_in_water_um2_per_um3": {"400 to 700 nm": 21, "700 to 1350 nm": 3.2}, "mean_interband_ε2_from_800_to_2500_nm": 35}, "ground_state": {"method": "r²SCAN", "program": "dft", "energy_above_hull_meV_per_atom": 36, "magnetic_order": "none"}, "notes_on_the_results": {"notes": ["The free electrons' plasma energy is 4.50 eV (4.5 across c and 4.4 along c). The mean ε₁ first rises through zero at 0.83 eV, but with an ε₂ of 28 that is too damped to count as a plasmon. The lowest zero that is sharp, or has little loss, is the plasmon at 11.78 eV. By axis, the lowest plasmons are: none under 8 eV (a zero at 0.79 eV is too damped) across c and 3.74 eV (a zero at 0.91 eV is too damped) along c.", "Up to 8 eV, the mean ε₂ of the transitions between bands has local peaks of 52 at 1.4 eV and 9.0 at 4.4 eV. It is already over 1 at 0.3 eV, the lowest energy that is looked at, so no onset is given. A clear window, in which it stays under 1 just above the plasmon, is looked for only where the plasmon lies under 5 eV.", "At 633 nm, depending on the polarisation, it reflects 73% across c and 66% along c, a contrast of 7 points.", "Between 0.5 and 5 eV, a small sphere of it in water absorbs with its most prominent peak at 3.48 eV, where its cross-section for each volume is 58 μm² per μm³ and ε is −2.7 + 4.7i for the polarisation that absorbs most. The sphere's plasmon needs ε₁ near −3.5 and a small ε₂.", "From 3.74 eV to 4.63 eV, ε₁ is negative for one polarisation and positive for another, and that is the widest of several such stretches. But to count as hyperbolic it has to be larger in size than ε₂ in both, and no such range is 0.05 eV wide. Within that stretch it comes nearest at 4.34 eV, where ε is −2.2 + 8.9i across c and 2.3 + 8.9i along c."]}, "run_times": {"this_property": ["r²SCAN single point with independent-particle optics (4 atoms, 588 k-points, 294-point k-mesh for the optics, 68 bands, k·p interpolation between the k-points): 33 s on 4 vCPUs (AMD EPYC)."]}}